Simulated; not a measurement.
{"material": "amorphous B₄₅Si₃₂Zr₂₃ oxynitride with 20% N", "nominal_atomic_percent": {"B": 17.22, "N": 12.35, "O": 49.39, "Si": 12.24, "Zr": 8.8}, "how_its_cells_were_made": "The learned potential PET-MAD-S 1.6 cooled 6 melts of about 101 atoms (starting temperature 4000 to 4300 K) at 110 to 120 K/ps, with its pressure corrected to DFT's, to 45% of their starting temperature, and then to 300 K in a few ps. VASP, in r²SCAN+rVV10 without spin, then relaxed each glass's atoms and volume at 0 K. Springs kept the hot anions from pairing. So fast a quench leaves more disorder than a real glass has, and the composition may really crystallise or unmix.", "cell": "Number 5 of 6. One cell's values scatter about the glass's.", "atoms_in_the_cell": {"B": 17, "N": 13, "O": 50, "Si": 13, "Zr": 9}, "structure": {"method": "A learned potential's quench, last relaxed in r²SCAN+rVV10 by our DFT code.", "cubic_cell_side_angstrom": 10.932, "positions_angstrom": {"B": [[9.78, 9.4, 1.61], [10.73, 9.19, 3.89], [9.78, 8.29, 7.9], [10.27, 0.47, 3.03], [6.69, 4.08, 5.37], [9.04, 4.66, 2.45], [4.46, 4.4, 9.32], [8.73, 2.22, 2.67], [10.72, 6.7, 9.67], [6.46, 3.43, 7.88], [7.16, 9.29, 1.62], [2.21, 6.92, 2.06], [2.63, 9.34, 8.6], [2.98, 10.82, 2.13], [5.4, 2.7, 3.31], [9.9, 7.5, 5.7], [6.53, 3.39, 10.28]], "N": [[6.66, 8.16, 2.3], [7.71, 2.65, 7.93], [3.25, 8.14, 8.26], [5.65, 3.59, 9.1], [3.66, 10.3, 3.34], [4.53, 0.53, 5.88], [6.02, 3.69, 4.16], [8.66, 6.01, 2.27], [10.27, 3.5, 6.35], [10.12, 1.92, 3.03], [3.08, 8.43, 5.41], [9.72, 1.21, 7.82], [6.02, 4.16, 6.68]], "O": [[3.73, 4.71, 10.41], [1.92, 5.13, 5.84], [8.29, 3.53, 2.5], [1.46, 3.22, 3.61], [4.65, 6.68, 6.29], [6.34, 2.34, 0.16], [10.39, 10.74, 1.77], [1.81, 6.78, 0.78], [4.06, 5.25, 8.25], [4.32, 7.62, 10.88], [6.17, 10.18, 1.17], [4.67, 3.36, 2.32], [5.95, 5.67, 1.98], [10.7, 8.74, 0.65], [7.9, 1.2, 2.45], [2.68, 10.57, 7.81], [1.91, 0.68, 2.02], [2.08, 1.91, 6.87], [10.45, 4.55, 2.5], [1.22, 9.2, 3.44], [1.76, 9.56, 9.64], [10.67, 8.38, 5.07], [9.91, 8.56, 2.81], [0.55, 0.93, 10.12], [9.11, 7.87, 6.79], [7.22, 0.14, 6.9], [8.43, 9.61, 1.16], [10.29, 10.58, 4.1], [0.61, 2.95, 0.85], [1.29, 6.47, 3.03], [7.97, 4.58, 5.27], [7.65, 0.2, 9.45], [6.16, 10.13, 4.65], [3.31, 7.52, 2.58], [5.39, 1.37, 3.32], [8.96, 4.94, 7.81], [10.51, 9.41, 7.97], [9.69, 7.44, 9.0], [4.08, 5.46, 3.87], [9.97, 6.16, 5.44], [9.21, 1.84, 0.15], [10.14, 6.06, 10.74], [1.02, 6.58, 9.2], [3.23, 10.08, 0.97], [6.47, 6.38, 8.24], [7.38, 6.97, 0.11], [7.56, 4.29, 10.4], [10.45, 3.28, 9.25], [5.39, 9.11, 7.0], [1.92, 10.89, 5.35]], "Si": [[4.08, 8.17, 6.77], [2.94, 0.57, 6.47], [5.21, 4.72, 3.03], [7.21, 6.67, 1.7], [4.92, 0.16, 4.2], [0.32, 3.07, 2.47], [10.62, 2.34, 10.58], [5.93, 10.42, 6.25], [8.01, 0.94, 8.08], [9.47, 3.02, 7.88], [2.43, 9.63, 4.41], [5.38, 5.63, 7.31], [9.27, 4.89, 6.19]], "Zr": [[10.54, 6.75, 1.72], [0.43, 0.2, 8.17], [7.98, 5.98, 9.48], [2.96, 6.56, 9.85], [7.5, 0.81, 0.47], [1.16, 10.32, 0.51], [1.22, 3.34, 5.61], [4.71, 8.61, 1.52], [2.68, 6.49, 4.64]]}}, "density": {"method": "The volume that VASP's r²SCAN+rVV10 gave after the learned potential's quench.", "known_error": "It was 4% from the measured density (root mean square) in 45 oxide glasses and dense films.", "g_per_cm3": 2.99}, "thermal_conductivity": {"method": "Calculated by the harmonic theory of Allen and Feldman, in r²SCAN+rVV10 without spin, by our plane-wave PAW DFT code. That relaxed the cell's atoms again at its volume, to 0.003 eV/Å, and found its force constants by perturbation theory, at 500 eV and Γ. They were interpolated to 4×4×4 wavevectors, with the long-ranged forces of the Born charges. A mode's diffusivity sums its couplings to the others by the heat flux, and we gave that sum's delta function a Gaussian's standard deviation of 1.6 meV, which is four spacings of the lower half of the modes. The modes have Bose–Einstein statistics, and the structure is frozen at every temperature. Anharmonicity, the long free paths of sound waves, any electrons' heat and a film's interfaces are left out.", "known_error": "It usually reads low, and it failed its check on films. For about 55 bulk oxide glasses at room temperature, it gave a median 0.8 of the measured value, and 0.65 to 1.1 for eight in ten. About a quarter of those were measured as diffusivities, which we multiplied by our own heat capacities. For 19 oxide and nitride films the median was 0.8 too, but that range was 0.5 to 1.6, and it predicted the changes between one laboratory's films no better than assuming none. In–Zn and In–Ga–Zn oxides read 0.45 to 0.75, and no oxide of Hf or Zr could be checked. Other temperatures are nearly unchecked, and the cold values can be much lower still, as Si₃N₄'s was at 100 K.", "at_300_k_w_per_m_k": 0.65, "along_x_y_and_z_at_300_k_w_per_m_k": [0.644, 0.716, 0.59], "by_temperature_w_per_m_k": {"100 K": 0.339, "150 K": 0.456, "200 K": 0.538, "250 K": 0.601, "300 K": 0.65, "400 K": 0.721, "500 K": 0.768, "600 K": 0.801}}, "dielectric_response": {"method": "Perturbation theory in r²SCAN+rVV10 by our DFT code, on a shifted 2×2×2 mesh, with the ions' part from the harmonic modes at Γ. One soft mode can dominate that part in a cell.", "known_error": "These weren't themselves checked against measurements. In 356 oxide cells both constants were a median 2% above those of a method in VASP, whose static constant erred by about 25% against measured oxides. That one was 1.6 to 1.8 times too high for five of nine films with much La or Zr, and only 0.4 to 0.6 of the four highest measured constants, those of Nb₂O₅, SrTa₂O₆, LaLuO₃ and a bismuth borate.", "electronic_dielectric_constant": 3.02, "static_dielectric_constant": 7.71, "mean_born_charges_e": {"B": 2.2, "N": -2.19, "O": -1.86, "Si": 3.31, "Zr": 4.58}}, "run_times": ["r²SCAN+rVV10 relaxation, perturbation theory with a field and Allen–Feldman sums in our DFT code (102 atoms): 474 s on 16 vCPUs (AMD EPYC)."]}